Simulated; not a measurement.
{"formula": "Y6Si2Te3S", "space_group": "C2/m", "property": "band gap", "method": {"name": "HSE06, without phonons or spin–orbit coupling, but for the values that name the coupling", "program": "dft", "known_error": "In our tests HSE06 closed several narrow gaps, of up to 0.3 eV, and an optical one of 0.75 eV. A zero can also be false where the real crystal has a lower symmetry."}, "notes": ["The calculation keeps the crystal's symmetry, so it could miss a gap that needs orbitals or charges to order, or atoms to pair."], "structure": {"cell": {"a": 18.492, "b": 4.166, "c": 8.509, "beta": 105.14}, "sites": [["Y", "4i", 0.1609, 0, 0.6031], ["Y", "4i", 0.1734, 0, 0.0652], ["Y", "4i", 0.4903, 0, 0.2663], ["Si", "4i", 0.3343, 0, 0.1697], ["Te", "2a", 0, 0, 0], ["Te", "4i", 0.3355, 0, 0.6658], ["S", "2c", 0, 0, 0.5]], "relaxed_in": "r²SCAN+rVV10", "starting_structure": "a calculated one from the Alexandria database"}, "values": {"band_gap_eV": 0.0, "band_gap_with_spin_orbit_eV": 0.0}, "ground_state": {"method": "r²SCAN+rVV10", "program": "dft", "energy_above_hull_meV_per_atom": 19, "band_gap_eV": 0.0, "band_gap_with_spin_orbit_eV": 0.0, "magnetic_order": "none"}, "notes_on_the_results": {"notes": ["When HSE06 is made self-consistent with spin–orbit coupling, there is still no gap."]}, "run_times": {"this_property": ["HSE06 single point with band energies (12 atoms, 80 k-points, bands at 10 k-points): 36 s on 32 vCPUs (AMD EPYC).", "r²SCAN+SOC single point with band energies (12 atoms, 96 k-points, with a search for the band edges over many further k-points): 59 s on 16 vCPUs (AMD EPYC).", "HSE06+SOC single point with band energies (12 atoms, 80 k-points, bands at 5 k-points): 3.9 min on 32 vCPUs (AMD EPYC).", "r²SCAN single point (12 atoms, 36 k-points): 11 s on 4 vCPUs (AMD EPYC).", "r²SCAN single point (12 atoms, 288 k-points): 16 s on 16 vCPUs (AMD EPYC).", "r²SCAN single point with band energies (12 atoms, 160 k-points, bands at 225 k-points): 17 s on 16 vCPUs (AMD EPYC).", "Together these used 2.8 vCPU-hours."]}}